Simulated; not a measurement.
{"formula": "Bi3(TeO6)(BO3)", "space_group": "P6_3", "property": "relaxed structure and ground state", "method": {"name": "r²SCAN+rVV10", "program": "dft", "spin_orbit_shift_from": {"band gap": "r²SCAN+rVV10+SOC", "formation energy": "r²SCAN+rVV10+SOC"}, "in_general": "The crystal is relaxed with density functional theory in a plane-wave PAW code, using r²SCAN+rVV10, with spin. That is r²SCAN, a meta-GGA functional, with the nonlocal rVV10 term for dispersion forces. DFT starts from a learned potential's guess (PET-MAD or PET-OMat) where that lies near the starting structure, and from the starting structure too where the guess goes far. A few collinear magnetic orders are tried wherever a moment survives, and the relaxation keeps the starting symmetry unless such an order lowers it. All this is at 0 K, for perfectly ordered crystals, without zero-point energy, spin–orbit coupling or a Hubbard U."}, "structure": {"cell": {"a": 8.742, "c": 5.829}, "sites": [["Bi", "6c", 0.0532, 0.3482, 0], ["B", "2a", 0, 0, 0.184], ["Te", "2b", "1/3", "2/3", 0.5302], ["O", "6c", 0.0764, 0.1806, 0.6775], ["O", "6c", 0.1243, 0.5849, 0.7212], ["O", "6c", 0.2134, 0.7536, 0.3409]], "relaxed_in": "r²SCAN+rVV10", "starting_structure": "a measured one from the Crystallography Open Database", "before_relaxation": {"space_group": "P6_3", "cell": {"a": 8.751, "c": 5.898}, "sites": [["Bi", "6c", 0.0479, 0.3462, 0], ["B", "2a", 0, 0, 0.1819], ["Te", "2b", "1/3", "2/3", 0.5256], ["O", "6c", 0.0804, 0.1813, 0.6736], ["O", "6c", 0.126, 0.5853, 0.7111], ["O", "6c", 0.2135, 0.7536, 0.339]]}}, "values": {"volume_Å3_per_atom": 13.78, "density_g_per_cm3": 7.83, "formation_energy_eV_per_atom": -1.613, "cohesive_energy_eV_per_atom": 4.62, "band_gap_eV": 3.28, "least_direct_gap_eV": 3.37, "formation_energy_with_spin_orbit_eV_per_atom": -1.5, "band_gap_with_spin_orbit_eV": 2.85, "magnetic_order": "none"}, "measured": ["Measured at an unlisted temperature: a = 8.751 Å and c = 5.898 Å (Xia et al., Journal of the American Chemical Society, 2016; COD 4125285). The relaxed volume is 1.4% smaller. In the measured cell, the relaxed fractional coordinates put every atom within 0.05 Å of its measured place."], "notes_on_the_results": {"notes": ["Relaxed Bi₃(TeO₆)(BO₃): space group P6_3, 28 atoms in the primitive cell, 13.78 Å³ per atom, 7.83 g/cm³", "Neighbours: Bi has 7 O (6 at 2.24 to 2.47 and 1 at 3.04 Å) [1 more O at 3.19 Å]. B has 3 O at 1.37 Å. Te has 6 O (3 at 1.92 and 3 at 1.95 Å) [TeO₆ octahedron, angles 83 to 97°]. O1 has 1 B at 1.37 Å and 3 Bi (1 at 2.31, 1 at 2.45 and 1 at 3.04 Å). O2 has 1 Te at 1.95 Å and 2 Bi at 2.31 and 2.45 Å. O3 has 1 Te at 1.92 Å and 2 Bi at 2.24 and 2.47 Å. The shortest Bi–B distance is 3.04 Å and Bi–Te 3.32 Å.", "Formation energy: −1.613 eV per atom, from rhombohedral Bi (space group R-3m), α-rhombohedral B (space group R-3m), trigonal Te (space group P3_121) and O₂ molecules.", "Magnetism: no moments survive from a start with parallel spins.", "Band gap (r²SCAN+rVV10): 3.28 eV, indirect, from a point near k = (0, 0, 0.15) to Γ. At their nearest, the two edges' k-points lie 0.17 Å⁻¹ apart. The least direct gap is 3.37 eV, at a point near k = (0, 0, 0.09). Here k is in the reciprocal axes of the conventional cell.", "Band gap in r²SCAN+rVV10, with spin–orbit coupling: 2.85 eV, against 3.28 eV without it. With it the least direct gap is 2.91 eV.", "In r²SCAN+rVV10 the coupling raises the formation energy by 0.113 eV per atom, to −1.500."]}, "run_times": {"this_calculation": ["r²SCAN+rVV10 single point, 2 runs (28 atoms): 10 s (175 k-points) and 16 s (36 k-points, spin-polarised) on 16 vCPUs.", "r²SCAN+rVV10 single point (28 atoms, 36 k-points): 19 s on 4 vCPUs (Intel Xeon).", "r²SCAN+rVV10 relaxation (28 atoms, 36 k-points, 7 steps): 23 s on 16 vCPUs (AMD EPYC).", "r²SCAN+rVV10 single point with band energies, 2 runs (28 atoms, 36 k-points): 8 s (bands at 10 k-points) and 19 s (bands at 53 k-points) on 16 vCPUs.", "r²SCAN+rVV10+SOC single point with band energies, 2 runs (28 atoms, 36 k-points): 24 s (with a search for the band edges over many further k-points) and 52 s (bands at 12 k-points) on 16 vCPUs (AMD EPYC).", "Together these used 42 vCPU-minutes."]}}